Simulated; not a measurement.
{"formula": "OsO4", "space_group": "C2/c", "property": "spin–orbit splittings at the band edges", "method": {"name": "r²SCAN with spin–orbit coupling", "program": "dft", "known_error": "In our tests on 11 semiconductors with no atom heavier than tellurium, r²SCAN's split-off energies were typically 5% under the measured ones (in Carrier and Wei, arXiv:cond-mat/0403409), while its gaps are usually too narrow, and its spin splittings have had only one test against measurement (Sakano et al., arXiv:1205.3005)."}, "notes": ["The bands, and so the gap, were made self-consistent with spin–orbit coupling, with no atom moved.", "The crystal has an inversion, which with time reversal keeps every level twofold, so no band's spins are split.", "Coordinates of k are in the reciprocal axes of the conventional cell.", "The remaining notes are on the crystal's structure and ground state.", "In a crystal of molecules, the gap in r²SCAN+rVV10 was typically 35 to 45% narrower than by G₀W₀ in our tests."], "structure": {"cell": {"a": 9.172, "b": 4.332, "c": 8.329, "beta": 116.58}, "sites": [["Os", "4e", 0, 0.2453, 0.25], ["O", "8f", 0.1186, 0.0182, 0.4267], ["O", "8f", 0.1199, 0.4722, 0.1921]], "relaxed_in": "r²SCAN+rVV10", "starting_structure": "a calculated one from the Materials Project"}, "values": {"r²SCAN_gap_without_the_coupling_eV": 3.63, "r²SCAN_gap_with_the_coupling_eV": 3.6, "valence_top_at": "zone-boundary point k = (0.5, 0.5, −0.5)", "conduction_bottom_at": "near k = (0.98, 0.02, 0.02)", "valence_spin_splitting_meV": 0, "valence_spin_splitting_coefficient_α_eV_Å": 0, "conduction_spin_splitting_meV": 0, "conduction_spin_splitting_coefficient_α_eV_Å": 0}, "ground_state": {"method": "r²SCAN+rVV10", "program": "dft", "energy_above_hull_meV_per_atom": 0, "magnetic_order": "none"}, "notes_on_the_results": {"notes": ["Without the coupling, neither edge is a threefold level that lies clear of the other bands, so no split-off energy is given."]}, "run_times": {"this_property": ["r²SCAN single point, 2 runs (10 atoms): 5 s (64 k-points) and 16 s (288 k-points) on 4 vCPUs (Intel Xeon).", "r²SCAN single point with band energies, 3 runs (10 atoms, 64 k-points): from 4 s (bands at 15 k-points) to 13 s (bands at 131 k-points) on 4 vCPUs, summing to 26 s.", "r²SCAN+SOC single point with band energies (10 atoms, 64 k-points, with a search for the band edges over many further k-points): 7 s on 16 vCPUs (Intel Xeon).", "Together these used 5.0 vCPU-minutes."]}}